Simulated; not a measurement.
{"formula": "Ru2NiSi", "space_group": "P4/mmm", "property": "Mössbauer parameters", "of": {"nucleus": "99Ru"}, "method": {"name": "r²SCAN", "program": "dft", "known_error": "In our tests its isomer shifts missed 11 measured ones by 0.06 mm/s on average, of a range of 1.9."}, "notes": ["The parameters are for atoms at rest. Velocities are for the γ ray of 89.4 keV. The coupling is eQVzz, for the excited level's tabulated quadrupole moment Q of +231 mb (Stone, IAEA, INDC(NDS)-0833, 2021).", "The isomer shift is against Ru metal, from the density at the nucleus by a straight line that is fitted to the measured shifts of 11 sites. Four of those are complex ions, which we calculated in salts of our own choice. We haven't compared this nucleus's calculated couplings with measured ones."], "values": {"sites": {"Ru": {"isomer_shift_mm_per_s": -0.31, "quadrupole_coupling_mm_per_s": 0.22, "Vzz_1e21_V_per_m2": 2.82, "asymmetry": 0.18, "Vzz_axis": "at right angles to c"}}}, "structure": {"cell": {"a": 4.096, "c": 2.894}, "sites": [["Ru", "2e", 0, 0.5, 0.5], ["Ni", "1a", 0, 0, 0], ["Si", "1c", 0.5, 0.5, 0]], "relaxed_in": "r²SCAN", "starting_structure": "a calculated one from the Alexandria database"}, "ground_state": {"method": "r²SCAN", "program": "dft", "energy_above_hull_meV_per_atom": 63, "magnetic_order": "none"}, "notes_on_the_results": {"notes": ["By Löwdin's projections, Ru's d orbitals hold 7.48 electrons, and dxy + dx²−y² − (dxz + dyz)/2 − dz² is +0.10, with z along the axis of Vzz. These counts move charge from anions to cations, so they compare only between sites with like neighbours, and to about 0.03 electron. A positive imbalance makes Vzz more positive, but uneven p orbitals, which aren't counted, often outweigh it."]}, "run_times": {"this_property": ["r²SCAN single point with electric field gradients (4 atoms, 19,494 k-points): 22 s on 16 vCPUs (Intel Xeon).", "r²SCAN single point with electric field gradients (4 atoms, 8,092 k-points): 14 s on 4 vCPUs (AMD EPYC).", "r²SCAN single point (4 atoms, 4,096 k-points): 46 s on 4 vCPUs (Intel Xeon).", "Together these used 9.9 vCPU-minutes."]}}